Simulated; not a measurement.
{"step": "N2H4* → NH2NH* + H*", "covered_by": "CO*, 10 in the cell, or 9.8 a nm²", "face": "Ru(0001)", "about": "Part of a network of reactions for the thermal atomic layer deposition of Ru on itself. The slab was cut from the crystal at rev-vdW-DF2's lattice (a = 2.711, c = 4.276 Å), and is 6.4 Å thick, with its lowest 50% of atoms held. In rev-vdW-DF2's tests of this slab with Cl, CO and an adatom, a finer k-mesh than the energies' moved an energy of adsorption by up to 0.01 eV (0.5%), a wider cell (where the site was the same) by 0.01 eV (0.6%), and more held layers by 0.07 eV (3.3%), where the percentages are of those energies' mean size.", "method": "Plane-wave PAW DFT in our DFT code. rev-vdW-DF2 made the structures and vibrations, from starts that learned potentials proposed, and r²SCAN+rVV10, optB88-vdW and RPBE are single points on those structures. optB88-vdW is close kin to rev-vdW-DF2, so their agreement shows little. RPBE has no dispersion, so it binds large fragments too weakly, to the slab and to each other. A star marks what is adsorbed. Energies are electronic, with no zero-point energy unless they say so. PET-MAD ran with D3 dispersion. The slab is Ru64, with its lowest 32 atoms held, in a cell of 1.02 nm² by 22.5 Å, with a dipole correction. Its k-mesh is 2×2 shifted for structures and 3×3 shifted for energies, which are extrapolated from a Gaussian smearing of 0.2 eV. Each energy had a search for lower electronic states. rev-vdW-DF2's also tested for a magnet, and the other methods have spin only where it found one. In a bond or a structure the slab's atoms are marked (s) and the layer's (l), and z is from the slab's highest atom under the layer alone. Atoms count as bonded within 1.22 times the sum of their covalent radii plus 0.1 Å, and hollows of different stacking aren't told apart. Wavenumbers are with the slab held still, so by the reduced mass the stretch of a bond to one of its atoms is too low, by up to about half where that atom is much the lighter. The layer is held still too, so the stretch of a heavy atom's bond to one of its light atoms can be several times too low. The layer's copies are spectators, and whatever the equation names is added to them. Every structure has that same count, which stay whole on the slab but are arranged anew, and its energy is taken against the layer alone, as its own search arranged it, which needn't be the lowest way. What is added can squeeze the spectators into the rest of a small cell, which can cost more than on a wide face at this coverage. Only a metal atom that is added, bare or in a complex, may bond to spectators, and not if one of its ligands is their like. Any other bond to one counts as another species, and so as another step. Whether such a layer would form, or last at a process's temperature, isn't tested here. Each reactant and product is at its lowest found, in a cell of its own with the whole layer.", "the_layer_alone_in_rev-vdW-DF2": {"copies_by_their_bonds": {"C to 3 Ru": 7, "C to 1 Ru": 3}}, "search": "The learned potential PET-MAD began 18 scans and 40 guesses with the bonds half made, tried tops in 112 further arrangements of the spectators, and refined the lowest. DFT tried 3 of its lowest paths, and a lower one may exist. Moves between sites, of the spectators too, are taken to be faster than the step.", "known_errors": ["Against 15 barriers of small molecules on Ru, Rh, Ir and NiAl, derived from measurements (three are those of functionals that match molecular beams, one of them RPBE), the mean absolute error was 0.41 eV (46% of the mean size) in rev-vdW-DF2, 0.50 (55%) in r²SCAN+rVV10, 0.35 (39%) in optB88-vdW and 0.16 (18%) in RPBE. On average rev-vdW-DF2 put the 7 from the gas 0.56 eV (77%) too low, the 5 splittings on the surface 0.29 eV (31%) too low and the 3 recombinations 0.28 eV (22%) too high. In rev-vdW-DF2, 29 differences between them of over 0.2 eV (0.87 on average) were 58% off, and 86% had the right sign. So rev-vdW-DF2 missed our pass mark (0.2 eV and 25%, with differences under 50% off and 85% right in sign). RPBE met it. Trends between faces are barely tested. No measured case had a halogen, a precursor or a large ligand, or was on Mo or a silicide.", "That check is of clean faces. Among spectators only two values were checked, water's binding among O on Ru and CO's barrier to burning among O on Rh (with 0.44 of a layer, against the measured 0.5), and the mean absolute error was 0.18 eV (20% of the mean size) in rev-vdW-DF2, 0.33 (37%) in r²SCAN+rVV10, 0.18 (21%) in optB88-vdW and 0.27 (30%) in RPBE. These are too few for a pass.", "A lower arrangement may exist. A fragment that is no step's reactant has seldom had such a start.", "Of 161 random states and tops on covered faces, a search twice as long from another seed found one lower by over 0.1 eV for 29 (18%), by 1.12 eV at most, and only a higher one for 25. It found one for 1 of the 2 that had none.", "In 14 random cases with no spin in the narrower cells, VASP's r²SCAN+rVV10 gave the saddles' heights over their two ends within 0.008 eV of this program's on average (1.0% of their mean size), and 0.04 eV at worst."], "outcome": "The top is a saddle that was converged on DFT's forces, with a negative curvature along its mode. DFT relaxations from its two sides gave the structures before and after it. Those could stop at 0.05 eV/Å, so either may be a shelf and no true minimum.", "top_above_the_reactants_eV": {"covered": {"rev-vdW-DF2": 1.15, "r²SCAN+rVV10": 1.21, "optB88-vdW": 1.23, "RPBE": 1.26, "range": "0.11 eV, 9% of their mean size (0.08 eV without RPBE)"}, "clean": {"rev-vdW-DF2": 0.86, "r²SCAN+rVV10": 0.93, "optB88-vdW": 0.9, "RPBE": 0.92}}, "top_above_the_free_molecule_eV": {"covered": {"rev-vdW-DF2": -1.12, "r²SCAN+rVV10": -1.29, "optB88-vdW": -0.99, "RPBE": 0.45, "range": "1.74 eV, 181% of their mean size (0.30 eV without RPBE)", "signs": "differ, but only by RPBE's"}, "clean": {"rev-vdW-DF2": -0.87, "r²SCAN+rVV10": -0.98, "optB88-vdW": -0.78, "RPBE": 0.13}}, "top_above_the_products_eV": {"covered": {"rev-vdW-DF2": 1.63, "r²SCAN+rVV10": 1.68, "optB88-vdW": 1.66, "RPBE": 1.59, "range": "0.09 eV, 5% of their mean size (0.05 eV without RPBE)"}, "clean": {"rev-vdW-DF2": 1.6, "r²SCAN+rVV10": 1.74, "optB88-vdW": 1.58, "RPBE": 1.53}}, "reaction_energy_eV": {"covered": {"rev-vdW-DF2": -0.48, "r²SCAN+rVV10": -0.47, "optB88-vdW": -0.42, "RPBE": -0.33, "range": "0.15 eV, 35% of their mean size (0.06 eV without RPBE)", "signs": "agree"}, "clean": {"rev-vdW-DF2": -0.74, "r²SCAN+rVV10": -0.81, "optB88-vdW": -0.68, "RPBE": -0.61}}, "rise_of_the_top_from_the_clean_face_eV": {"rev-vdW-DF2": -0.24, "r²SCAN+rVV10": -0.3, "optB88-vdW": -0.21, "RPBE": 0.31, "range": "0.61 eV, 230% of their mean size (0.09 eV without RPBE)", "signs": "differ, but only by RPBE's"}, "rates": {"about": "By transition-state theory, at kT/h over the highest in free energy of the top and the two sides, with no tunnelling, diffusion or count of equivalent paths. Where two fragments meet, a constant is per site, and is to be multiplied by both coverages. The adsorbate's atoms vibrate harmonically on a rigid slab, with imaginary modes and those under 50 cm⁻¹ raised to that, which understates the entropy of what is loosely bound. They leave out the layer's own vibrations and the entropy of its arrangements.", "°C": [200, 300, 400], "forward": {"rev-vdW-DF2_zero_point_change_to_the_top_eV": -0.2, "rev-vdW-DF2_prefactor_over_the_top_at_300_°C_per_s": "7.4e+12", "log10_rate_constant_per_s": {"rev-vdW-DF2": [2.7, 4.5, 5.8], "r²SCAN+rVV10": [2.0, 4.0, 5.4], "optB88-vdW": [1.8, 3.8, 5.2], "RPBE": [1.5, 3.6, 5.0], "range": [1.2, 0.9, 0.8], "range_without_RPBE": [0.9, 0.7, 0.6]}}, "backward": {"rev-vdW-DF2_zero_point_change_to_the_top_eV": -0.03, "rev-vdW-DF2_prefactor_over_the_top_at_300_°C_per_s": "1.4e+13", "log10_rate_constant_per_s": {"rev-vdW-DF2": [-4.0, -0.9, 1.2], "r²SCAN+rVV10": [-4.5, -1.4, 0.8], "optB88-vdW": [-4.2, -1.2, 1.0], "RPBE": [-3.5, -0.5, 1.6], "range": [1.0, 0.9, 0.8], "range_without_RPBE": [0.5, 0.5, 0.4]}}, "from_the_gas": {"about": "Of an ideal gas that is trapped at every collision, and then either leaves or takes this step, on 15 sites a nm². It assumes a free way to where the path begins, which may be a ready hole in the layer, so the real chance may be orders of magnitude lower.", "collisions_per_site_and_s_at_10_Pa": [14000.0, 13000.0, 12000.0], "log10_chance_per_collision_if_the_way_in_is_free": {"rev-vdW-DF2": [0.0, 0.0, 0.0], "r²SCAN+rVV10": [0.0, 0.0, 0.0], "optB88-vdW": [0.0, 0.0, 0.0], "RPBE": [-9.0, -8.2, -7.7], "range": [9.0, 8.2, 7.7], "range_without_RPBE": [0.0, 0.0, 0.0]}}}, "in_rev-vdW-DF2": {"apart": {"N2H4*": "N to 1 Ru (×2)", "H*": "H to 3 Ru", "NH2NH*": "N to 2 Ru; N to 1 Ru"}, "along_the_path": {"before": {"eV_against_the_top_on_the_structures_mesh": -1.18, "parting_N4–H5_Å": 1.03, "bonded": "N to 1 Ru (×2)"}, "top": {"eV_against_the_top_on_the_structures_mesh": 0.0, "parting_N4–H5_Å": 1.39, "bonded": "N to 1 Ru; N to 2 Ru; H to 1 Ru"}, "after": {"eV_against_the_top_on_the_structures_mesh": -1.22, "parting_N4–H5_Å": 2.46, "bonded": "N to 1 Ru; N to 2 Ru; H to 3 Ru"}}, "at_the_top": {"bonds_to_the_slab_Å": {"N1–Ru(s)": [2.21], "N4–Ru(s)": [2.13, 2.25], "H5–Ru(s)": [1.7]}, "own_bonds_Å": {"N1–H2": 1.03, "N1–H3": 1.03, "N1–N4": 1.46, "N4–H6": 1.04}, "bader_charge_e": 0.13, "bader_charges_e": {"N1": -0.69, "H2": 0.43, "H3": 0.44, "N4": -0.64, "H5": 0.16, "H6": 0.42}, "work_function_eV": {"the_layer_alone": 6.91, "with_it": 6.3}, "wavenumbers_cm-1": "1188i 222 265 324 370 465 638 709 853 909 1150 1224 1309 1549 1742 3214 3236 3284", "to_the_nearest_spectators_Å": ["H3–O(l) 2.13", "H2–O(l) 2.46", "H5–C(l) 2.57"], "structure_Å": "N1 0.00 0.00 2.00; H2 -0.67 0.56 2.56; H3 0.29 -0.83 2.55; N4 1.17 0.83 1.72; H5 2.45 0.33 1.55; H6 1.45 1.36 2.56; Ru(s) -0.56 -0.34 -0.11; Ru(s) 2.10 -0.32 0.02; Ru(s) 0.78 1.97 -0.04; O(l) 2.10 -1.95 2.60; O(l) -3.06 1.10 2.70; C(l) 4.91 -0.36 1.83"}}, "doubts": ["The barrier to getting through the layer from the gas has no estimate here, and may be what limits this step."], "run_times": ["a search for a fragment's layers with the learned potential PET-MAD (104 atoms): 2,716 s on 16 vCPUs (AMD EPYC).", "anneals by molecular dynamics, and relaxations with a learned potential, and not DFT (84 atoms): 67 s on one shared H100.", "relaxations with a learned potential, and not DFT (84 atoms): 2 s on one shared H100.", "rev-vdW-DF2 relaxation of a slab in our DFT code, 4 runs (84 atoms): 60 to 220 s each on 16 vCPUs (AMD EPYC, Intel Xeon).", "rev-vdW-DF2 single point on a slab in our DFT code, with a search for lower electronic states, 3 runs (84 to 90 atoms): 22 to 914 s each on 16 vCPUs (AMD EPYC, Intel Xeon).", "a search for a fragment's poses with the learned potential PET-MAD (70 atoms): 143 s on 16 vCPUs (AMD EPYC).", "a search for a step's saddles with the learned potential PET-MAD, 2 runs (70 to 90 atoms): 1,416 to 1,722 s each on 16 vCPUs (AMD EPYC, Intel Xeon).", "a search for a fragment's poses among spectators with the learned potential PET-MAD (90 atoms): 293 s on 16 vCPUs (AMD EPYC).", "rev-vdW-DF2 search for a saddle and its ends in our DFT code, with the learned potential PET-MAD choosing the steps (90 atoms): 829 s on 16 vCPUs (AMD EPYC).", "r²SCAN+rVV10 single point on a slab in our DFT code, with a search for lower electronic states, 2 runs (84 to 90 atoms): 137 to 259 s each on 16 vCPUs (AMD EPYC, Intel Xeon).", "optB88-vdW single point on a slab in our DFT code, with a search for lower electronic states, 2 runs (84 to 90 atoms): 42 to 116 s each on 16 vCPUs (AMD EPYC, Intel Xeon).", "RPBE single point on a slab in our DFT code, with a search for lower electronic states, 2 runs (84 to 90 atoms): 32 to 36 s each on 16 vCPUs (AMD EPYC).", "rev-vdW-DF2 force constants of an adsorbate by finite differences in our DFT code (90 atoms): 743 s on 16 vCPUs (AMD EPYC)."]}